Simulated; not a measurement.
{"formula": "AgCu2AsS4", "space_group": "I-42m", "property": "elastic stiffness", "method": {"name": "r²SCAN, from the stresses under strains of about 1% with the atoms relaxed, at 0 K", "program": "dft", "known_error": "In our tests of r²SCAN on semiconductors and insulators without moments, the bulk modulus was typically 6% from the measured one (167 crystals), and the shear modulus 4%, mostly too high (57)."}, "notes": ["The constants are the independent ones, in Voigt's notation, with x along a and y in the plane of a and b.", "The first three moduli are a polycrystal's, as Hill's means of Reuss's and Voigt's bounds, and they give the sound speeds and the Debye temperature. The hydrostatic bulk modulus is a single crystal's, in the limit of zero pressure. The minimum conductivity is Cahill's estimate of what vibrations alone would carry in the same solid fully disordered, at high temperature, and isn't the crystal's.", "An elastically stable crystal can still have unstable vibrations.", "The remaining notes are on the crystal's structure and ground state.", "r²SCAN puts Cu's and Ag's filled d levels too high, so such a compound's gap is typically 0.6 to 1.1 eV too narrow, and can close."], "structure": {"cell": {"a": 5.53, "c": 10.172}, "sites": [["Ag", "2a", 0, 0, 0], ["Cu", "4d", 0, 0.5, 0.25], ["As", "2b", 0, 0, 0.5], ["S", "8i", 0.2265, 0.2265, 0.3661]], "relaxed_in": "r²SCAN", "starting_structure": "a calculated one from the Alexandria database"}, "values": {"bulk_modulus_GPa": 74.1, "shear_modulus_GPa": 24.9, "young_modulus_GPa": 67.1, "poisson_ratio": 0.35, "elastically_stable": true, "elastic_constants_GPa": {"C11": 97.5, "C12": 66.2, "C13": 62.9, "C33": 89.1, "C44": 31.3, "C66": 41.2}, "density_g_per_cm3": 4.68, "hydrostatic_bulk_modulus_GPa": 73.9, "bulk_modulus_bounds_GPa": [73.9, 74.2], "shear_modulus_bounds_GPa": [22.9, 26.9], "universal_anisotropy_index": 0.89, "bulk_over_shear_modulus": 2.98, "young_moduli_along_x_y_z_GPa": [44.1, 44.1, 40.8], "linear_compressibilities_along_x_y_z_per_TPa": [3.93, 3.93, 5.68], "longitudinal_sound_speed_km_per_s": 4.79, "transverse_sound_speed_km_per_s": 2.31, "mean_sound_speed_km_per_s": 2.59, "debye_temperature_K": 287, "minimum_lattice_thermal_conductivity_W_per_m_K": 0.72}, "ground_state": {"method": "r²SCAN", "program": "dft", "energy_above_hull_meV_per_atom": 21, "magnetic_order": "none"}, "run_times": {"this_property": ["r²SCAN relaxation in a fixed cell for the elastic constants, 5 runs (8 atoms, 12×12×12 k-mesh): from 21 s (1 step) to 2.1 min (6 steps) on 16 vCPUs (AMD EPYC), summing to 7.1 min.", "r²SCAN single point for the elastic constants (8 atoms, 12×12×12 k-mesh): 15 s on 16 vCPUs (AMD EPYC).", "Together these used 2.0 vCPU-hours."]}}